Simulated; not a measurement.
{"material": "amorphous SiO₂/largely crystalline HfO₂ with an oxide layer of 75% Ge and 25% Th", "family": "dipole layers between amorphous silica and largely crystalline hafnia", "design": {"dopant": "Ge", "codopant": "Th", "share": 25}, "added_cations_1e14_per_cm2": {"Ge": 5.44, "Th": 1.81}, "method": "Learned potentials made this structure. NEP89 quenched the two films, and PET-MAD relaxed them, and then, with every mass set to 25 u, melted the middle of the stack at 5000 K, held it at 3200 K for 4.5 ps, cooled it to 1400 K in 9 ps and then to 100 K, and relaxed it. r²SCAN at 500 eV (PAW, Γ point, dipole correction) then relaxed it for up to 12 steps, towards 0.12 eV/Å. Atoms tagged 0 stayed where the potentials put them, and those tagged 2 moved as one body. The undoped stacks' and crystalline oxides' values were calculated beforehand in the DFT code, with the same PAW files. A threshold shift is the vacuum step of a blank, which is the same stack with a layer of HfO₂, less this stack's.", "check_against_measurements": "This method missed its check: for six elements, differences between mean shifts were 0.32 V off, where 0.25 was allowed and predicting no change gives 0.44. That supports a large change's direction, and not its size. The other quantities are unchecked. No measured shift was compared for Ge. No measured shift was compared for Th.", "limits": "There is no silicon channel, gate metal or fixed charge, and the layer was put at the interface by hand. The potentials have no explicit long-range electrostatics. PET-MAD's energies favour large dipoles more than r²SCAN's do, so it probably exaggerates differences between layers. The slab's free faces can set its gap. The melt's height is fixed by an assumed volume for each oxide, which the added thickness mostly repeats.", "note": "This is one small glass. Its step scatters from glass to glass by 0.6 to 1.2 V, depending on the layer, so only the mean of many is a prediction. A state's shares are as the DFT code divides it among the atoms, and another division would give other shares.", "zero_of_the_shifts": "The blank only adds HfO₂ to HfO₂, which should shift nothing, yet its vacuum step lies 0.26 ± 0.05 V from that of the stack with no layer, for an unknown cause. So the zero of these shifts is unsure by about that much, and those from the blank were mostly more negative than the measured ones. This layer's mean shift is negative from the blank and positive from the stack with no layer, so the calculation doesn't show which way it moves a threshold.", "threshold_shift_of_all_cells_V": {"mean": -0.106, "standard_error": 0.07, "cells": 124, "mean_from_the_stack_with_no_layer": 0.166}, "r2SCAN": {"vacuum_step_hafnia_less_silica_eV": -1.386, "slab_gap_eV": 4.307, "highest_filled_state_shares": {"Si": 0.0, "O": 0.96, "Hf": 0.04, "Ge": 0.01, "Th": 0.0}, "lowest_empty_state_shares": {"Si": 0.04, "O": 0.59, "Hf": 0.07, "Ge": 0.19, "Th": 0.1}, "threshold_shift_V": -0.23, "largest_force_left_eV_per_angstrom": 0.093, "dopants": {"Ge": {"effective_coordination_number": 3.88, "oxygen_bond_angstrom": 1.758, "share_of_its_oxygens_on_Si": 0.5, "share_of_its_oxygens_on_Hf": 0.32}, "Th": {"effective_coordination_number": 5.64, "oxygen_bond_angstrom": 2.329, "share_of_its_oxygens_on_Si": 0.36, "share_of_its_oxygens_on_Hf": 0.36}}, "Si_O_Si_bridges": 41, "oxygens_on_one_Si": 14, "O_O_bonds": 0}, "structure_from_the_learned_potentials": {"cell_angstrom": [10.5, 10.5, 29.0], "elements": "Si O Si O O O O O O Si O O O O Si Si O Si O Si O O O O Si O Si Si O O Si O O Si Si Si O O O Si O Si O O O Si Si Si Si O O O O O O O O O O O Si Si O O Si O O Si O O O O Hf O O O O O O O O O O O Hf Hf Hf O Hf O O O O O Hf Hf O O Hf O Hf O O O Hf O O O O Hf Hf O O Hf O O O O Hf Hf O O Hf Hf O O Hf O O Hf O O O Hf Hf O O O Hf O Hf O Hf O O O O O O O O Ge O O Ge O Ge Th O O O Ge Ge O O Th O Ge", "tags": "111010101100101011100001100001100000100110101101111001101110001000011100111121222112111212221112212122221211222122212111211211122111122112212222111111111111111111111111", "positions_angstrom": [[7.015, 0.205, 11.278], [10.002, 1.53, 10.112], [1.88, 7.344, 13.236], [9.895, 1.526, 6.058], [6.028, 3.309, 12.266], [2.95, 8.216, 5.336], [3.254, 6.51, 13.576], [3.954, 6.67, 8.761], [9.085, 3.543, 11.978], [8.844, 2.477, 10.74], [7.539, 0.433, 5.29], [5.524, 9.154, 5.261], [2.857, 8.573, 9.881], [8.316, 4.594, 7.702], [8.441, 8.577, 12.568], [4.426, 3.384, 8.584], [1.504, 3.555, 12.732], [7.226, 4.498, 8.894], [1.903, 2.049, 10.51], [0.412, 2.685, 6.601], [1.203, 8.597, 7.248], [1.874, 0.763, 8.226], [1.94, 2.366, 6.185], [5.612, 8.157, 9.942], [6.558, 7.062, 10.781], [10.326, 4.081, 6.036], [7.068, 9.426, 5.731], [8.041, 10.284, 8.331], [0.317, 2.795, 8.23], [5.538, 0.831, 11.192], [2.025, 2.158, 12.146], [9.375, 7.399, 7.282], [2.1, 6.208, 6.83], [9.219, 7.242, 5.664], [4.06, 9.236, 5.991], [2.875, 1.327, 7.036], [1.169, 1.002, 12.93], [3.12, 4.274, 8.256], [8.546, 5.795, 5.339], [6.971, 5.193, 15.232], [7.19, 9.651, 12.473], [1.636, 7.568, 6.058], [7.999, 7.614, 11.308], [5.764, 4.244, 8.231], [7.819, 3.252, 9.758], [4.95, 2.319, 11.532], [8.265, 1.59, 6.167], [4.234, 8.204, 9.032], [1.545, 7.59, 10.169], [4.537, 3.033, 10.148], [7.56, 10.159, 9.847], [0.289, 7.352, 5.131], [3.415, 0.221, 5.992], [6.986, 5.805, 9.84], [1.449, 7.159, 11.698], [9.588, 9.929, 7.995], [5.666, 6.627, 12.099], [7.982, 1.441, 11.645], [9.95, 2.919, 15.415], [7.849, 1.303, 7.746], [10.303, 8.498, 8.045], [2.657, 5.803, 8.305], [1.551, 6.147, 9.403], [7.112, 9.356, 7.363], [8.732, 4.411, 6.158], [4.313, 8.902, 7.542], [8.168, 8.371, 5.13], [0.93, 1.713, 9.269], [2.078, 8.939, 13.424], [0.176, 8.265, 9.608], [4.19, 2.051, 7.682], [7.878, 3.098, 5.665], [4.189, 9.956, 18.342], [6.047, 0.265, 18.556], [9.781, 8.907, 17.98], [0.061, 9.619, 15.111], [0.736, 4.336, 23.869], [4.112, 0.765, 20.119], [4.238, 4.336, 23.869], [0.737, 9.585, 23.87], [9.489, 1.927, 21.86], [2.588, 6.091, 18.323], [7.415, 4.084, 16.374], [7.737, 9.584, 23.869], [8.006, 10.295, 18.147], [4.1, 4.697, 18.656], [5.941, 7.323, 19.663], [4.239, 9.585, 23.869], [2.499, 7.478, 19.753], [5.988, 9.902, 22.05], [5.986, 1.929, 21.86], [9.489, 9.902, 22.049], [4.319, 8.529, 19.908], [7.856, 4.883, 13.92], [0.739, 4.883, 18.473], [2.487, 8.434, 23.44], [4.234, 7.145, 23.807], [4.238, 3.345, 20.132], [9.488, 3.185, 23.442], [0.913, 0.784, 20.257], [4.238, 5.77, 22.339], [7.74, 4.335, 23.87], [7.74, 7.143, 23.81], [4.239, 1.895, 23.816], [9.438, 7.559, 19.729], [2.487, 4.654, 22.051], [5.362, 8.219, 17.625], [0.682, 3.333, 20.05], [9.489, 4.649, 22.047], [5.988, 3.184, 23.443], [9.489, 8.434, 23.441], [7.826, 0.872, 20.164], [0.738, 7.143, 23.814], [4.239, 0.523, 22.344], [2.482, 7.18, 21.856], [4.243, 6.038, 20.241], [0.739, 1.894, 23.815], [9.33, 6.323, 18.149], [7.834, 4.913, 18.409], [0.839, 10.087, 18.647], [2.49, 1.932, 21.861], [2.486, 1.027, 18.103], [9.408, 2.313, 19.746], [2.488, 3.186, 23.444], [0.712, 8.624, 20.056], [9.761, 0.906, 18.359], [2.428, 2.264, 19.818], [5.989, 4.652, 22.051], [5.989, 7.178, 21.858], [5.88, 1.938, 19.701], [7.754, 6.069, 20.176], [9.505, 3.738, 18.241], [7.726, 1.408, 16.946], [7.739, 0.52, 22.342], [0.737, 5.772, 22.34], [0.57, 5.453, 16.511], [4.854, 2.806, 17.752], [7.738, 1.893, 23.812], [0.739, 0.522, 22.343], [7.427, 3.324, 19.582], [7.74, 5.769, 22.34], [9.491, 7.177, 21.858], [5.988, 8.435, 23.44], [2.489, 9.906, 22.052], [7.506, 2.188, 14.294], [0.669, 6.108, 20.127], [2.417, 8.88, 18.18], [5.909, 5.664, 18.309], [7.624, 8.552, 19.457], [2.817, 2.832, 15.621], [4.289, 0.303, 16.469], [0.624, 9.942, 13.481], [7.684, 9.123, 16.425], [3.631, 2.07, 12.428], [7.632, 3.351, 12.998], [9.865, 9.374, 12.354], [8.323, 2.51, 15.814], [9.747, 7.653, 15.814], [5.424, 5.344, 14.761], [0.768, 6.684, 14.207], [8.503, 7.819, 13.976], [6.314, 8.099, 16.157], [3.648, 1.882, 16.776], [5.394, 8.106, 14.668], [2.365, 3.637, 18.234], [1.179, 4.169, 14.815], [7.351, 6.562, 16.073], [4.974, 6.694, 13.693]]}, "structure_after_r2SCAN": {"cell_angstrom": [10.5, 10.5, 29.0], "elements": "Si O Si O O O O O O Si O O O O Si Si O Si O Si O O O O Si O Si Si O O Si O O Si Si Si O O O Si O Si O O O Si Si Si Si O O O O O O O O O O O Si Si O O Si O O Si O O O O Hf O O O O O O O O O O O Hf Hf Hf O Hf O O O O O Hf Hf O O Hf O Hf O O O Hf O O O O Hf Hf O O Hf O O O O Hf Hf O O Hf Hf O O Hf O O Hf O O O Hf Hf O O O Hf O Hf O Hf O O O O O O O O Ge O O Ge O Ge Th O O O Ge Ge O O Th O Ge", "tags": "111010101100101011100001100001100000100110101101111001101110001000011100111121222112111212221112212122221211222122212111211211122111122112212222111111111111111111111111", "positions_angstrom": [[7.005, 0.238, 11.264], [10.0, 1.541, 10.112], [1.837, 7.441, 13.179], [9.895, 1.526, 6.058], [5.997, 3.361, 12.216], [2.95, 8.216, 5.336], [3.208, 6.602, 13.469], [3.954, 6.67, 8.761], [9.07, 3.58, 11.958], [8.841, 2.491, 10.735], [7.539, 0.433, 5.29], [5.524, 9.154, 5.261], [2.847, 8.568, 9.873], [8.316, 4.594, 7.702], [8.433, 8.619, 12.506], [4.426, 3.384, 8.584], [1.516, 3.645, 12.627], [7.226, 4.502, 8.888], [1.908, 2.051, 10.491], [0.412, 2.685, 6.601], [1.203, 8.597, 7.248], [1.874, 0.763, 8.226], [1.94, 2.366, 6.185], [5.618, 8.187, 9.898], [6.569, 7.094, 10.721], [10.326, 4.081, 6.036], [7.068, 9.426, 5.731], [8.041, 10.284, 8.331], [0.317, 2.795, 8.23], [5.53, 0.86, 11.175], [2.022, 2.214, 12.119], [9.375, 7.399, 7.282], [2.1, 6.208, 6.83], [9.219, 7.242, 5.664], [4.06, 9.236, 5.991], [2.875, 1.327, 7.036], [1.117, 1.106, 12.92], [3.12, 4.274, 8.256], [8.546, 5.795, 5.339], [6.887, 5.336, 15.119], [7.168, 9.67, 12.446], [1.636, 7.568, 6.058], [8.007, 7.654, 11.243], [5.764, 4.244, 8.231], [7.806, 3.255, 9.753], [4.932, 2.338, 11.523], [8.265, 1.59, 6.167], [4.226, 8.207, 9.023], [1.527, 7.597, 10.147], [4.507, 3.042, 10.142], [7.557, 10.177, 9.843], [0.289, 7.352, 5.131], [3.415, 0.221, 5.992], [7.0, 5.829, 9.799], [1.371, 7.193, 11.671], [9.588, 9.929, 7.995], [5.663, 6.653, 12.019], [7.977, 1.463, 11.642], [9.839, 3.02, 15.379], [7.849, 1.303, 7.746], [10.303, 8.498, 8.045], [2.657, 5.803, 8.305], [1.547, 6.15, 9.396], [7.112, 9.356, 7.363], [8.732, 4.411, 6.158], [4.313, 8.902, 7.542], [8.168, 8.371, 5.13], [0.928, 1.713, 9.264], [2.038, 9.032, 13.352], [0.158, 8.268, 9.6], [4.19, 2.051, 7.682], [7.878, 3.098, 5.665], [4.038, 10.153, 18.148], [5.882, 0.412, 18.438], [9.636, 9.083, 17.841], [0.013, 9.735, 15.052], [0.566, 4.577, 23.691], [3.933, 0.986, 19.932], [4.068, 4.578, 23.691], [0.567, 9.826, 23.692], [9.319, 2.168, 21.682], [2.416, 6.294, 18.159], [7.295, 4.242, 16.27], [7.568, 9.825, 23.691], [7.846, 10.466, 17.99], [3.942, 4.9, 18.492], [5.777, 7.534, 19.485], [4.069, 9.826, 23.692], [2.346, 7.694, 19.578], [5.818, 10.143, 21.872], [5.816, 2.17, 21.682], [9.319, 10.143, 21.871], [4.163, 8.742, 19.722], [7.785, 4.986, 13.824], [0.575, 5.068, 18.341], [2.317, 8.676, 23.262], [4.064, 7.386, 23.629], [4.076, 3.566, 19.968], [9.319, 3.426, 23.264], [0.744, 1.009, 20.07], [4.068, 6.011, 22.161], [7.57, 4.576, 23.692], [7.57, 7.384, 23.632], [4.069, 2.136, 23.639], [9.293, 7.774, 19.576], [2.318, 4.895, 21.873], [5.23, 8.399, 17.444], [0.522, 3.545, 19.878], [9.319, 4.89, 21.869], [5.818, 3.426, 23.265], [9.319, 8.675, 23.263], [7.671, 1.081, 19.993], [0.568, 7.384, 23.636], [4.069, 0.764, 22.166], [2.312, 7.422, 21.678], [4.072, 6.26, 20.062], [0.569, 2.135, 23.638], [9.196, 6.512, 18.015], [7.673, 5.115, 18.28], [0.687, 10.294, 18.469], [2.32, 2.173, 21.684], [2.325, 1.236, 17.904], [9.247, 2.497, 19.565], [2.318, 3.428, 23.266], [0.566, 8.852, 19.899], [9.603, 1.088, 18.173], [2.276, 2.472, 19.637], [5.819, 4.893, 21.874], [5.819, 7.419, 21.68], [5.725, 2.139, 19.508], [7.591, 6.285, 20.014], [9.334, 3.932, 18.099], [7.487, 1.649, 16.929], [7.569, 0.761, 22.164], [0.568, 6.013, 22.162], [0.375, 5.59, 16.373], [4.697, 2.977, 17.608], [7.568, 2.134, 23.634], [0.57, 0.763, 22.165], [7.257, 3.531, 19.439], [7.57, 6.01, 22.162], [9.321, 7.418, 21.68], [5.818, 8.676, 23.262], [2.319, 10.147, 21.875], [7.458, 2.268, 14.237], [0.509, 6.328, 19.97], [2.26, 9.076, 18.008], [5.748, 5.852, 18.146], [7.467, 8.75, 19.303], [2.691, 3.043, 15.452], [4.149, 0.492, 16.281], [0.584, 10.031, 13.431], [7.566, 9.309, 16.267], [3.618, 2.08, 12.422], [7.592, 3.425, 12.944], [9.842, 9.443, 12.296], [8.204, 2.662, 15.774], [9.69, 7.754, 15.763], [5.34, 5.453, 14.662], [0.736, 6.791, 14.158], [8.488, 7.848, 13.902], [6.22, 8.26, 16.0], [3.503, 2.068, 16.595], [5.325, 8.229, 14.502], [2.21, 3.843, 18.067], [0.998, 4.306, 14.66], [7.242, 6.712, 15.96], [4.918, 6.79, 13.573]]}, "run_times": ["melt and quench of 2 cells with the learned potential PET-MAD, 64 runs (168 atoms): 2,076 to 5,942 s each on 4 vCPUs (AMD EPYC, Intel Xeon).", "r²SCAN relaxation, 127 runs (168 atoms): 163 to 1,431 s each on 16 vCPUs (AMD EPYC, Intel Xeon).", "HSE06 single point, 4 runs (168 atoms): 518 to 877 s each on 16 vCPUs (AMD EPYC, Intel Xeon)."]}